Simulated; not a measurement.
{"formula": "Li2MgW2O8", "space_group": "P-1", "property": "electric field gradients and quadrupole couplings", "method": {"name": "r²SCAN", "program": "dft", "known_error": "In our tests on 74 crystals, 83 quadrupole couplings of various elements lay typically 10% from the measured ones, and within 25% four times in five, though small ones can be far off."}, "notes": ["The gradients are for atoms at rest. Vzz is the tensor's principal value of largest size. A coupling is the size of eQVzz/h, for the isotope's tabulated quadrupole moment Q (Stone, IAEA, INDC(NDS)-0833, 2021). A site's number counts its element's sites in the structure's order.", "Spin–orbit coupling is left out, which can move the gradients at and beside W. In our tests it moved some heavy elements' by next to nothing, and Bi's in Bi₂Se₃ by over half.", "We haven't compared a gradient at W with measurement, so the known error doesn't cover it.", "The remaining notes are on the crystal's structure and ground state.", "In a wide-gap oxide of Ti, V, Nb, Ta, Mo or W, the gap in r²SCAN is typically 0 to 15% below the measured edge of absorption, by our tests."], "caution": "Some of these results are doubtful; see the notes after them.", "structure": {"cell": {"a": 4.92, "b": 5.618, "c": 5.861, "alpha": 108.92, "beta": 91.62, "gamma": 115.59}, "sites": [["Li", "2i", 0.4712, 0.9309, 0.2563], ["Mg", "1a", 0, 0, 0], ["W", "2i", 0.2351, 0.465, 0.6667], ["O", "2i", 0.013, 0.7512, 0.1899], ["O", "2i", 0.0502, 0.7214, 0.6675], ["O", "2i", 0.4536, 0.2751, 0.5432], ["O", "2i", 0.4689, 0.2414, 0.0792]], "relaxed_in": "r²SCAN", "starting_structure": "a calculated one from the Open Quantum Materials Database"}, "values": {"sites": {"Li": {"Vzz_1e21_V_per_m2": -0.047, "asymmetry": 0.77, "isotope": "7Li", "quadrupole_coupling_size_MHz": 0.046, "highest_NQR_line_MHz": 0.025}, "Mg": {"Vzz_1e21_V_per_m2": -0.9, "asymmetry": 0.85, "Vzz_axis": "at 16° to its shortest bond (to O)", "isotope": "25Mg", "quadrupole_coupling_size_MHz": 4.32, "highest_NQR_line_MHz": 1.17}, "W": {"Vzz_1e21_V_per_m2": 25.3, "asymmetry": 0.49}, "O1": {"Vzz_1e21_V_per_m2": -1.28, "asymmetry": 0.6, "isotope": "17O", "quadrupole_coupling_size_MHz": 0.79, "highest_NQR_line_MHz": 0.223}, "O2": {"Vzz_1e21_V_per_m2": -3.5, "asymmetry": 0.58, "isotope": "17O", "quadrupole_coupling_size_MHz": 2.17, "highest_NQR_line_MHz": 0.615}, "O3": {"Vzz_1e21_V_per_m2": -2.09, "asymmetry": 0.64, "isotope": "17O", "quadrupole_coupling_size_MHz": 1.29, "highest_NQR_line_MHz": 0.363}, "O4": {"Vzz_1e21_V_per_m2": 2.44, "asymmetry": 0.39, "isotope": "17O", "quadrupole_coupling_size_MHz": 1.51, "highest_NQR_line_MHz": 0.441}}}, "ground_state": {"method": "r²SCAN", "program": "dft", "energy_above_hull_meV_per_atom": 0, "magnetic_order": "none"}, "notes_on_the_results": {"notes": ["Where the asymmetry is near 1, Vzz's sign and axis say little."]}, "run_times": {"this_property": ["r²SCAN single point with electric field gradients (13 atoms, 336 k-points): 10 s on 16 vCPUs (Intel Xeon)."]}}